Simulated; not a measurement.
{"formula": "Ba3MgTa2O9", "space_group": "P-3m1", "property": "relaxed structure and ground state", "method": {"name": "vdW-DF3-opt2", "program": "VASP 6.6.1", "in_general": "The crystal is relaxed with density functional theory in VASP, a plane-wave PAW code, using vdW-DF3-opt2, a nonlocal van der Waals functional, with spin. DFT starts from a learned potential's guess (PET-MAD or PET-OMat) where that lies near the starting structure, and from the starting structure too where the guess goes far. A few collinear magnetic orders are tried wherever a moment survives, and the relaxation keeps the starting symmetry unless such an order lowers it. All this is at 0 K, for perfectly ordered crystals, without zero-point energy, spin–orbit coupling or a Hubbard U. VASP gives the energies, forces and stresses, and our own optimiser moves the atoms and the cell, with the stress corrected for the finite cutoff."}, "values": {"volume_Å3_per_atom": 13.67, "density_g_per_cm3": 7.63, "formation_energy_eV_per_atom": -3.271, "band_gap_eV": 3.36, "least_direct_gap_eV": 3.52, "magnetic_order": "none"}, "structure": {"cell": {"a": 5.776, "c": 7.098}, "sites": [["Ba", "1a", 0, 0, 0], ["Ba", "2d", "1/3", "2/3", 0.3364], ["Mg", "1b", 0, 0, 0.5], ["Ta", "2d", "1/3", "2/3", 0.823], ["O", "3e", 0.5, 0, 0], ["O", "6i", 0.1711, 0.8289, 0.6745]], "relaxed_in": "vdW-DF3-opt2", "starting_structure": "a measured one from the Crystallography Open Database", "before_relaxation": {"space_group": "P-3m1", "cell": {"a": 5.774, "c": 7.094}, "sites": [["Ba", "1a", 0, 0, 0], ["Ba", "2d", "1/3", "2/3", 0.335], ["Mg", "1b", 0, 0, 0.5], ["Ta", "2d", "1/3", "2/3", 0.8224], ["O", "3e", 0.5, 0, 0], ["O", "6i", 0.1708, 0.8292, 0.6748]]}}, "measured": ["Measured at an unlisted temperature: a = 5.774 Å and c = 7.094 Å (Lufaso, Chemistry of Materials, 2004; COD 4000400). The relaxed volume is 0.1% larger. In the measured cell, the relaxed fractional coordinates put every atom within 0.01 Å of its measured place."], "notes_on_the_results": {"notes": ["Relaxed Ba₃MgTa₂O₉: space group P-3m1, 15 atoms in the primitive cell, 13.67 Å³ per atom, 7.63 g/cm³", "Neighbours: Ba1 has 12 O (6 at 2.88 and 6 at 2.89 Å) [BaO₁₂ cuboctahedron]. Ba2 has 12 O (6 at 2.89, 3 at 2.90 and 3 at 2.91 Å) [BaO₁₂ cuboctahedron]. Mg has 6 O at 2.11 Å [MgO₆ octahedron]. Ta has 6 O (3 at 1.94 and 3 at 2.09 Å) [TaO₆ octahedron]. O1 has 2 Ta at 2.09 Å (180° apart) and 4 Ba (2 at 2.89 and 2 at 2.91 Å). O2 has 1 Ta at 1.94 Å, 1 Mg at 2.11 Å and 4 Ba (1 at 2.88, 2 at 2.89 and 1 at 2.90 Å). The shortest Ba–Ta distance is 3.45 Å and Ba–Mg 3.53 Å.", "Formation energy: −3.271 eV per atom, from bcc Ba (space group Im-3m), hcp Mg (space group P6_3/mmc), bcc Ta (space group Im-3m) and O₂ molecules.", "Magnetism: no moments survive from a start with parallel spins.", "Band gap (vdW-DF3-opt2): 3.36 eV, indirect, from A to Γ. The least direct gap is 3.52 eV, at Γ."]}, "run_times": {"this_calculation": ["VASP, vdW-DF3-opt2 single point, 2 runs (15 atoms): 42 s (36 k-points, spin-polarised, light settings) and 1.8 min (5×5×5 k-mesh) on 32 vCPUs.", "The learned potential PET-OMat, finite-difference Hessian to precondition DFT's relaxation (15 atoms): 8 s on 4 vCPUs (AMD EPYC).", "VASP, vdW-DF3-opt2 relaxation (15 atoms, 36 k-points, 3 steps): 97 s on 32 vCPUs (Intel Xeon).", "VASP, vdW-DF3-opt2 single point with band energies (15 atoms, 4×4×4 k-mesh, bands at 46 k-points): 1.8 min on 32 vCPUs (AMD EPYC).", "Together these used 3.2 vCPU-hours."]}}